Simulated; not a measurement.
{"formula": "YMgAl4", "space_group": "P-3m1", "property": "plasma frequency and Fermi velocity", "method": {"name": "r²SCAN", "program": "The DFT code and BoltzTraP2 26.3.1", "known_error": "In our tests on 28 metals, its plasma frequencies missed the measured ones by 13% in the median and were mostly too high, most of all in the magnets Fe and FeSn, at 1.7 and 2.6 times the measured."}, "notes": ["BoltzTraP2 interpolated the bands from 806 irreducible k-points. The sums over the Fermi surface are at 300 K, without spin–orbit coupling. The plasma frequency is Drude's, unscreened. All electrons are taken to have one mean free path λ, which isn't calculated. Correlations that make electrons heavier are left out."], "structure": {"cell": {"a": 5.517, "c": 8.753}, "sites": [["Y", "2d", "1/3", "2/3", 0.0687], ["Mg", "2d", "1/3", "2/3", 0.4426], ["Al", "1a", 0, 0, 0], ["Al", "1b", 0, 0, 0.5], ["Al", "6i", 0.171, 0.829, 0.7473]], "relaxed_in": "r²SCAN", "starting_structure": "a calculated one from the Materials Project"}, "values": {"plasma_frequency_eV": 3.95, "rms_fermi_velocity_1e5_m_per_s": 5.3, "resistivity_times_mean_free_path_1e-16_ohm_m2": 18.2, "lowest_plasma_frequency_eV": 3.66, "highest_plasma_frequency_eV": 4.09, "resistivity_times_mean_free_path_along_best_axis_1e-16_ohm_m2": 16.9, "resistivity_times_mean_free_path_along_worst_axis_1e-16_ohm_m2": 21.6}, "ground_state": {"method": "r²SCAN", "program": "dft", "energy_above_hull_meV_per_atom": 28, "magnetic_order": "none"}, "notes_on_the_results": {"notes": ["The plasma frequency is 4.09 eV in the ab plane and 3.66 along c, with a root mean square of 3.95. On their own k-mesh, these sums have 0.41 states per eV and atom at the Fermi level.", "The resistivity times λ is 16.9 × 10⁻¹⁶ Ω m² in the ab plane and 21.6 along c, with a harmonic mean of 18.2."]}, "run_times": {"this_property": ["r²SCAN single point with band energies, 7 runs (12 atoms, 240 k-points): from 5 s (bands at 54 k-points) to 16 s (bands at 806 k-points) on 16 vCPUs, summing to 58 s.", "BoltzTraP2, band interpolation and Boltzmann transport, 4 runs (12 atoms): from 5 s (7 bands, 54 irreducible k-points) to 9 s (8 bands, 806 irreducible k-points) on 4 vCPUs (AMD EPYC), summing to 27 s.", "Together these used 17 vCPU-minutes."]}}